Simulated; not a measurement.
{"formula": "CsLiCdP2O7", "space_group": "Pmc2_1", "property": "relaxed structure and formation energy", "method": {"name": "r²SCAN", "program": "dft", "known_error": "On oxides and halides in our tests, it missed measured formation enthalpies by 0.07 eV per atom and volumes by 1% on average. Its competing phases and elements may have used any of our builds. Put on one zero, their energies agreed within 0.13 meV per atom in nine of ten, but about one magnetic run in fifty ended in another state."}, "notes": ["A learned potential took the relaxation's first steps, and DFT finished it. No distortion of lower symmetry was looked for, except any that an order of spins or orbitals brings, so the crystal may be unstable against one.", "The hull is built from a list of measured and predicted phases of these elements, in the same method. Most of those were relaxed by a learned potential and then loosely by DFT, which in a few left the potential's cell as it was.", "A label such as Cs1 counts that element's sites, in the structure's order.", "Our list of phases has no other structure of this formula, so none was compared.", "The gap in r²SCAN is typically 20 to 30% too narrow, by our tests."], "values": {"formation_energy_eV_per_atom": -2.348, "energy_above_hull_meV_per_atom": 0, "cohesive_energy_eV_per_atom": 4.85, "band_gap_eV": 4.48, "gap_is_direct": false, "least_direct_gap_eV": 4.52, "density_g_per_cm3": 3.94, "volume_Å3_per_atom": 14.98, "magnetic_order": "none", "dimensions_of_bonding": 3, "is_polar": true, "nearest_neighbours_Å": {"P–O": 1.51, "Li–O": 1.91, "Cd–O": 2.2, "Cs–O": 3.13}, "neighbours": {"Cs1": "12 O at 3.13 to 3.76 Å [3 more O at 4.07 to 4.11 Å]", "Cs2": "11 O at 3.14 to 3.72 Å [2 more O at 3.88 to 3.90 Å]", "Li": "4 O (2 at 1.91, 1 at 1.95 and 1 at 1.96 Å) [LiO₄ tetrahedron, angles 102 to 126°]", "Cd": "6 O at 2.20 to 2.55 Å", "P1 and P2": "4 O at 1.51 to 1.62 Å", "O1 and O2": "2 P at 1.62 Å (134 to 136° apart) and 1 Cs at 3.13 to 3.17 Å", "O3 and O8": "1 P at 1.51 to 1.52 Å, 1 Cd at 2.20 to 2.21 Å (P–O–Cd 132°) and 2 Cs at 3.19 to 3.30 Å", "O4 and O7": "1 P at 1.52 to 1.53 Å, 1 Li at 1.95 to 1.96 Å, 1 Cd at 2.46 to 2.55 Å and 2 Cs (1 at 3.14 to 3.19 and 1 at 3.72 to 3.76 Å)", "O5 and O6": "1 P at 1.53 Å, 1 Li at 1.91 Å, 1 Cd at 2.29 to 2.32 Å and 1 Cs at 3.49 to 3.53 Å"}, "shortest_distances_of_other_pairs_Å": {"Li–Cd": 3.23, "Cs–P": 3.87, "Cs–Cd": 3.97}, "lowest_mixture_of_other_formulas": [{"formula": "Cs2CdP2O7", "space_group": "Pnma", "share_of_atoms": 0.333, "formation_energy_eV_per_atom": -2.329, "structure_is_from": "the Materials Project"}, {"formula": "Cd2P2O7", "space_group": "P-1", "share_of_atoms": 0.306, "formation_energy_eV_per_atom": -2.128, "structure_is_from": "the Materials Project"}, {"formula": "Li3PO4", "space_group": "Pmn2_1", "share_of_atoms": 0.222, "formation_energy_eV_per_atom": -2.588, "structure_is_from": "the Materials Project"}, {"formula": "CsPO3", "space_group": "P2_1/c", "share_of_atoms": 0.139, "formation_energy_eV_per_atom": -2.452, "structure_is_from": "the Materials Project"}], "energy_above_that_mixture_meV_per_atom": -5}, "structure": {"cell": {"a": 12.69, "b": 5.341, "c": 10.612}, "sites": [["Cs", "2a", 0, 0.0204, 0], ["Cs", "2b", 0.5, 0.4758, 0.2561], ["Li", "4c", 0.25, 0.479, 0.0134], ["Cd", "4c", 0.249, 0.0845, 0.7238], ["P", "4c", 0.1178, 0.4683, 0.2558], ["P", "4c", 0.3817, 0.0122, 0.498], ["O", "2a", 0, 0.4534, 0.8007], ["O", "2b", 0.5, 0.0637, 0.0414], ["O", "4c", 0.1202, 0.1848, 0.2571], ["O", "4c", 0.1379, 0.4106, 0.6278], ["O", "4c", 0.1894, 0.4064, 0.8527], ["O", "4c", 0.3123, 0.1735, 0.0694], ["O", "4c", 0.3594, 0.2746, 0.5469], ["O", "4c", 0.379, 0.0144, 0.8558]], "relaxed_in": "r²SCAN", "before_relaxation": {"source": "a calculated one from the Materials Cloud three-dimensional crystals database, as copied in the data set Massive Atomic Diversity", "space_group": "Pmc2_1", "cell": {"a": 12.764, "b": 5.313, "c": 10.556}, "sites": [["Cs", "2a", 0, 0.0144, 0], ["Cs", "2b", 0.5, 0.4778, 0.2534], ["Li", "4c", 0.2505, 0.4782, 0.0132], ["Cd", "4c", 0.2485, 0.0785, 0.7253], ["P", "4c", 0.1174, 0.4741, 0.2545], ["P", "4c", 0.3825, 0.0157, 0.4976], ["O", "2a", 0, 0.4436, 0.8002], ["O", "2b", 0.5, 0.0661, 0.0425], ["O", "4c", 0.1183, 0.1866, 0.2563], ["O", "4c", 0.1383, 0.4035, 0.6249], ["O", "4c", 0.1893, 0.4, 0.853], ["O", "4c", 0.3116, 0.1706, 0.0698], ["O", "4c", 0.3616, 0.2825, 0.546], ["O", "4c", 0.3807, 0.0142, 0.8535]]}}, "notes_on_the_results": {"notes": ["Through its 4 O, Li shares an edge with 1 Cd, and corners with 2 Cd and 4 P. Through its 6 O, Cd shares edges with 1 Li and 2 P, and corners with 2 Li and 2 P. Through its 4 O, each P shares an edge with 1 Cd, and corners with 2 Li, 1 Cd and 1 P (P–O–P 134 to 136°). That count leaves out Cs.", "The formation energy is relative to bcc Cs, bcc Li, hcp Cd, black P (measured enthalpies usually start from red P or else from white P, which lies higher) and O₂ molecules.", "No moments survive from a start with parallel spins.", "The band gap is indirect, from the zone-boundary point k = (0, 0.5, 0) to Γ. The least direct gap lies at Γ. Here k is in the reciprocal axes of the conventional cell."]}, "run_times": {"relaxation_and_ground_state": ["The learned potential PET-MAD, first guess at the structure, which DFT may not use (48 atoms): 24 s on 4 vCPUs (AMD EPYC).", "r²SCAN single point, 2 runs (48 atoms): 21 s (16 k-points, spin-polarised) and 26 s (60 k-points) on 16 vCPUs (AMD EPYC).", "r²SCAN relaxation (48 atoms, 16 k-points, 8 steps): 28 s on 16 vCPUs (AMD EPYC).", "r²SCAN single point with band energies, 2 runs (48 atoms, 16 k-points): 16 s (bands at 8 k-points) and 41 s (bands at 37 k-points) on 16 vCPUs (AMD EPYC).", "Together these used 37 vCPU-minutes."]}}